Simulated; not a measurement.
{"formula": "Y3Cu3Sb4", "space_group": "I-43d", "property": "dielectric response", "method": {"name": "r²SCAN perturbation theory, at 0 K", "program": "dft"}, "notes": ["In our tests on crystals that have gaps under 1.5 eV and no Pb or Bi, the electronic permittivity was up to 40% off.", "Our six compounds of Cu had electronic permittivities 15 to 38% too high.", "The indices and the reflectance, at normal incidence, hold well below the gap and above the vibrations, and the polarisability is by Clausius and Mossotti's relation.", "Tensors have x along a and y in the plane of a and b, and a Born tensor is that of the atom at its site's listed position, with a row for each direction of the field.", "The listed frequencies are harmonic, at Γ and transverse, with each degenerate set given once. Stability away from Γ wasn't calculated.", "The static permittivity is for a cell that keeps its shape, so it leaves out any part from a piezoelectric strain.", "The values leave out spin–orbit coupling."], "caution": "Some of these results are doubtful; see the notes after them.", "values": {"static_permittivity": 30.6, "electronic_permittivity": 22.6, "ionic_permittivity": 7.99, "refractive_index": 4.75, "principal_refractive_indices": [4.751, 4.751, 4.751], "birefringence": 0.0, "reflectance_below_the_gap": 0.425, "electronic_polarisability_Å3_per_formula_unit": 45.9, "static_permittivity_tensor": [[30.6, 0, 0], [0, 30.6, 0], [0, 0, 30.6]], "electronic_permittivity_tensor": [[22.6, 0, 0], [0, 22.6, 0], [0, 0, 22.6]], "born_charges_e": [{"site": "Y", "mean": 3.53, "tensor": [[4.29, 0, 0], [0, 3.15, 0.07], [0, -0.07, 3.15]]}, {"site": "Cu", "mean": -0.69, "tensor": [[-0.37, 0, 0], [0, -0.84, -0.03], [0, 0.03, -0.84]]}, {"site": "Sb", "mean": -2.13, "tensor": [[-2.13, -0.46, 0.13], [0.13, -2.13, -0.46], [-0.46, 0.13, -2.13]]}], "infrared_active_frequencies_cm-1": [83, 105, 112, 123, 149, 172, 182, 203], "permittivity_that_each_adds": [2.55, 0.04, 0.36, 0.15, 4.51, 0.01, 0.3, 0.06], "other_optical_frequencies_cm-1": [77, 85, 97, 101, 104, 106, 108, 132, 140, 151, 164, 169, 183, 184, 204], "highest_polar_longitudinal_frequency_cm-1": 204}, "structure": {"cell": {"a": 9.569}, "sites": [["Y", "12a", 0.375, 0, 0.25], ["Cu", "12b", 0.875, 0, 0.25], ["Sb", "16c", 0.0782, 0.0782, 0.0782]], "relaxed_in": "r²SCAN", "starting_structure": "a calculated one from the Materials Project"}, "ground_state": {"method": "r²SCAN", "program": "dft", "energy_above_hull_meV_per_atom": 8, "magnetic_order": "none"}, "notes_on_the_results": {"notes": ["The k-mesh may be coarse for the vibrations. It wasn't refined further, since a small error in their forces would change the static permittivity by under 4%.", "The least direct gap is only 0.48 eV in r²SCAN, whose gaps are usually too narrow, so the electronic permittivity and the figures that grow with it may be too large. In our tests r²SCAN's ε∞ was 7% above measurement in GaAs, but 29% in Cu₂O, whose band edge has d states.", "Of the 7.99 that the ions add to the mean permittivity, 4.51 comes from the vibration at 149 cm⁻¹ (kinetic energy 69% Y and 25% Sb) and 2.55 from that at 83 cm⁻¹ (47% Y, 30% Cu and 23% Sb). The polar vibrations' mean frequency, weighted by what each adds and taken over inverse squares, is 113 cm⁻¹.", "The lowest optical vibration's kinetic energy is 61% Y and 30% Sb, and the highest one's 67% Cu and 33% Sb.", "The remaining notes are on the crystal's structure and ground state.", "In r²SCAN, a gap as narrow as this crystal's is often half the real one, or less."], "on_the_method": {"known_error": "In our tests against measurements, in r²SCAN, electronic permittivities over 5, in transition metals' compounds, were typically 16% too high (12 crystals), and static ones from 20 to 40 were 16% off (20, mostly measured at room temperature)."}}, "run_times": {"this_property": ["r²SCAN DFPT Γ-point phonons, permittivity and Born charges with their ground state (20 atoms, 5×5×5 k-mesh, further k-points of its own for the field's response): 2.3 min on 16 vCPUs (AMD EPYC)."]}}